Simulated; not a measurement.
{"film": "amorphous InGaZnO₄ (cooled at 270 K/ps)", "defect": "an oxygen vacancy", "series": "Oxygen vacancies in amorphous InGaZnO₄ (cooled at 270 K/ps), from site to site", "method": "Plane-wave PAW DFT in our DFT code, at the one k-point (¼, ¼, ¼) and at the film's own fixed lattice. r²SCAN found the structures, with the middle of a smooth cutoff at 330 eV in the searches and then at 540 eV. HSE06, DD-PBE0 and HISS are single points at those structures, at 510 eV. DD-PBE0 has 1/ε∞ = 0.279 of exact exchange, by the film's calculated ε∞, and HISS is a double range-separated hybrid. An even number of electrons was relaxed without spin, and then tested for a lower magnetic state in r²SCAN, but in the hybrids only at saddles with a narrow gap. \"HSE06, relaxed\" is no single point, but has each structure converged again in HSE06. At each charge DFT relaxed starting structures about the site, and for a full shell that stayed there a learned potential proposed more. The lowest form at the site was taken, which needn't be the lowest in the cell. Where hops were searched, it then settled, step by step, into any lower minimum that it reaches with its electrons kept, either over less than 0.2 eV or, if that minimum is no hop away, by a way no higher than its lowest hop. Values are for the settled form unless they say otherwise. A vacancy lies at that O site of the perfect film which is left over when all O are matched to those by the least movement, so it can move while trapped electrons stay on some of the same metals. An ionised one often settles at another site, and its main level then includes that move. Annealing, which wasn't done, would let an ionised one find lower sites and the glass close up further about it, and so raise its levels. A formation energy has the Fermi level at the conduction edge, counts O from ½O₂ and H from ½H₂ at rest, and has Kumagai and Oba's correction for a charge's images. A level (q/q′) is the Fermi level at which those charges tie. Levels are counted from the same method's conduction edge in the perfect cell, with its atoms at rest, so a negative one is in the gap and a positive one in the band. That edge is at Γ, from a 2×2×2 mesh. Electrons that spread over more than a quarter of the atoms are the band's, and give no value. Atoms' shares and charges, lengths and harmonic wavenumbers are r²SCAN's. A free energy adds the ideal gas and three modes for each atom that comes or goes, and no other change in the film's vibrations or edges. To see whether the glass itself had relaxed, each full shell's form was undone, with any missing O put back in the best of up to 25 holes. A form one hop away wasn't, and may include such a gain. It's the end of one of the lowest few hops, and others may end lower. In, Ga and Zn count as bonded to O within 2.65, 2.35 and 2.5 Å, and to H within 2.45, 2.2 and 2.25. A bond to O is broken or made if it passes that by 0.15 Å on both sides. Coordinates are in Å from the O, the vacant site, the H or the middle of two H.", "film's_making": "The film is modelled by 8 cubic, periodic and stoichiometric cells of 168 atoms, with no surface and no hydrogen of their own. A learned potential cooled each from a melt, at 270 K/ps from 1,900 to 700 K, at no pressure. r²SCAN relaxed the cells to zero pressure, though a cube keeps a shear stress of about 1 GPa, and aged them: it put a vacancy (neutral, and +2) or a proton at each O, or a hydride beside each metal atom, relaxed, undid that and relaxed again, and kept any form that was over 0.04 eV lower with no O–O or metal–metal bond. A wider search can still find lower ones. A sputtered or ALD film isn't made so, and its structure may differ.", "known_errors": "At 34 sites r²SCAN's search was repeated with twice the effort and another seed. Of their 60 forms, 49 kept their energy within 0.05 eV. Seven came out lower, by up to 0.4 eV (about 30% of r²SCAN's gap), and four higher, by up to 0.75. Forms in five compositions were relaxed again in cells eight times as large, in r²SCAN at the lower cutoff and with no new search. Some bare vacancies then gave their electrons to the band, and fell by 0.4 to 1.5 eV (30% of r²SCAN's gap or more), so the small cell can hold forms that a film wouldn't. They were all three neutral ones whose filled level lay within 0.3 eV of the conduction edge, three of 13 from there to 0.7, and seven of nine at +1 within 0.6, but none of 13 deeper forms. With electrons kept at the defect, 39 levels moved by 0.05 eV (root mean square; 4% of that gap), and 81 formation energies by 0.06, but 20 others, in which more than five atoms move over 0.5 Å, by 0.18 (15%). At the same structures, 16 r²SCAN levels differed in VASP by 0.04 eV, and 40 formation energies by 0.07 (root mean squares; 3 and 5% of the gap). From each method's conduction edge, 29 levels lay on average 0.57 eV higher in r²SCAN than in the RPA with G₀W₀'s edge, and 0.40 higher in HSE06 (19 and 14% of G₀W₀'s gap). DD-PBE0's and HISS's differed from the RPA's by 2 and 5% of it (root mean squares), though their gaps are 17% wider. Where the ionised vacancy barely stays at its site, how far it settles depends on the search. ", "lab_check": "We found no measured thermodynamic level or formation energy of this defect in an amorphous film, so those and their trends with composition are unchecked. In crystalline ZnO, each method makes the vacancy deep, with no stable +1 charge, as is observed. Its filled level's depth there was 32% (1.0 eV) less than its absorption peak's energy in HSE06, which misses our bar of 0.8 eV, and 9 to 11% less in DD-PBE0 and HISS. With no bar set, 53 neutral vacancies' filled levels in amorphous InGaZnO₄ were compared with the mean optical depths of states in two sorts of transistor, which were put down to vacancies only by comparison with DFT. On average HSE06's were 17 and 31% too shallow, DD-PBE0's 36 and 13% too deep, and HISS's within 15%. HSE06's gap of amorphous InGaZnO₄ is 21% under measured ones, and DD-PBE0's and HISS's are 8 to 9% over.", "cell": {"atoms": "In24 Ga24 Zn24 O96", "side_Å": 12.91, "film's_density_g/cm³": 5.75}, "site": "cell 5, site 145 (In2Ga), an O that was chosen at random, apart from its cell's others", "that_O_in_the_perfect_film": {"its_metals_(and_how_many_O_each_has)": "Ga at 1.86 Å (5 O), In at 2.18 Å (5 O), In at 2.26 Å (6 O)", "Bader_charge_e": -1.3, "electron's_potential_energy_over_the_mean_at_O_eV": -0.23, "atoms_within_3.5_Å_xyz": "O 0.00 0.00 0.00; Ga 0.35 1.73 0.58; In -1.95 -0.34 -0.93; In 1.47 -1.24 -1.19; O 0.44 2.25 -1.51; O 1.54 -2.15 0.76; Zn -0.48 -2.59 0.99; O 0.29 1.04 2.65; O -1.64 -2.39 -0.56; In 1.56 -0.78 2.44; O -1.34 -0.08 -2.90; Ga -0.08 1.28 -2.94; O -1.00 2.99 0.77; O -2.55 1.67 -1.16; O -0.24 -1.72 2.81; O 1.37 0.07 -3.04; O 1.97 2.64 0.76"}, "cell's_gap_eV": {"r²SCAN": 0.95, "HSE06": 2.08, "DD-PBE0": 3.06, "HISS": 2.93, "HSE06, relaxed": 2.19}, "calculated_static_permittivity_in_the_correction": 12.3, "charges": [{"charge": "+2", "starting_structures": "29, of which 9 went to another place or bonding", "film's_change": {"furthest_move": "Ga by 1.45 Å", "move_over_0.5_Å": "1 Ga", "bonds_broken": "1 Ga–O", "bonds_made": "2 Ga–O"}, "atoms_within_3.5_Å_xyz": "O 1.41 -1.98 0.59; In 1.60 -1.38 -1.43; O 0.50 2.10 -1.49; In -2.31 -0.36 -1.23; O -1.53 -2.19 -0.67; Zn -0.56 -2.58 0.96; In 1.56 -0.74 2.35; O 0.23 1.02 2.72; Ga 0.25 2.60 1.75; Ga -0.05 1.27 -2.95; O -1.29 -0.12 -2.98; O -0.22 -1.69 2.78; O -2.56 1.68 -1.19; O 1.40 0.01 -3.11; O -1.19 3.11 0.82; O 3.29 -0.11 -1.12", "formation_energy_eV": {"r²SCAN": 4.58, "HSE06": 4.83, "DD-PBE0": 5.69, "HISS": 5.87, "HSE06, relaxed": 4.9}, "of_which_the_images'_correction_in_r²SCAN_eV": 0.47, "a_lower_form_one_hop_away": {"hop": "the vacancy moves", "barrier_in_r²SCAN_eV": 0.22, "formation_energy_eV": {"r²SCAN": 3.75, "HSE06": 3.98, "DD-PBE0": 4.83, "HISS": 5.0, "HSE06, relaxed": 4.06}}}, {"charge": "+1", "starting_structures": "3", "trapped_electrons": {"of_the_highest_filled_level": "Ga with 4 O has 18% (and gains 0.31 e), In with 4 O has 15% (and gains 0.27 e)", "closest_of_those_metals": "Ga–In at 3.65 Å, against 3.44 in the perfect film"}, "film's_change": {"furthest_move": "O by 0.33 Å"}, "trapped_electrons'_Kohn–Sham_level_eV": {"r²SCAN": -0.74, "HSE06": -1.22, "DD-PBE0": -2.06, "HISS": -1.67, "HSE06, relaxed": -1.2}, "formation_energy_eV": {"r²SCAN": 4.48, "HSE06": 4.56, "DD-PBE0": 5.05, "HISS": 5.36, "HSE06, relaxed": 4.6}, "of_which_the_images'_correction_in_r²SCAN_eV": 0.14}, {"charge": "0", "starting_structures": "38", "trapped_electrons": {"of_the_highest_filled_level": "Ga with 4 O has 19% (and gains 0.66 e), In with 4 O has 14% (and gains 0.47 e)", "closest_of_those_metals": "Ga–In at 3.03 Å, against 3.44 in the perfect film"}, "film's_change": {"furthest_move": "In by 0.26 Å"}, "atoms_within_3.5_Å_xyz": "Ga 0.23 1.62 0.53; In -1.81 -0.20 -0.77; In 1.62 -1.39 -1.37; O 0.40 2.14 -1.49; O 1.53 -2.07 0.63; O -1.51 -2.33 -0.60; Zn -0.45 -2.65 0.97; O 0.29 0.97 2.72; In 1.60 -0.81 2.46; O -1.34 -0.13 -2.82; Ga -0.09 1.21 -2.97; O 1.89 2.56 0.74; O -1.01 3.02 0.75; O -0.18 -1.80 2.77; O -2.55 1.78 -1.22; O 1.39 0.02 -3.06", "trapped_electrons'_Kohn–Sham_level_eV": {"r²SCAN": -0.91, "HSE06": -1.5, "DD-PBE0": -2.37, "HISS": -2.02, "HSE06, relaxed": -1.63}, "formation_energy_eV": {"r²SCAN": 4.03, "HSE06": 3.84, "DD-PBE0": 3.91, "HISS": 4.3, "HSE06, relaxed": 3.83}}], "level_(+2/0)_from_the_conduction_edge_eV": {"r²SCAN": -0.27, "HSE06": -0.5, "DD-PBE0": -0.89, "HISS": -0.79, "HSE06, relaxed": -0.54}, "that_level_with_the_lower_forms_one_hop_away_eV": {"r²SCAN": 0.14, "HSE06": -0.07, "DD-PBE0": -0.46, "HISS": -0.35, "HSE06, relaxed": -0.11}, "stable_charge_at_the_conduction_edge,_before_any_hop": {"r²SCAN": "0", "HSE06": "0", "DD-PBE0": "0", "HISS": "0", "HSE06, relaxed": "0"}, "those_methods_agree_on_it": true, "levels_with_every_charge_at_the_chosen_site_eV": {"(+2/+1)": {"r²SCAN": -0.1, "HSE06": -0.27, "DD-PBE0": -0.65, "HISS": -0.51, "HSE06, relaxed": -0.3}, "(+1/0)": {"r²SCAN": -0.45, "HSE06": -0.73, "DD-PBE0": -1.14, "HISS": -1.07, "HSE06, relaxed": -0.77}}, "correlation_energy_U_there,_the_second_electron's_level_less_the_first's_eV": {"r²SCAN": -0.36, "HSE06": -0.46, "DD-PBE0": -0.49, "HISS": -0.56, "HSE06, relaxed": -0.47}, "notes": ["In r²SCAN, the other charge is the stable one after that hop."], "note_on_the_runs": "A run of rough relaxations has up to four, with the time of all and the steps of the longest.", "run_times": ["rough r²SCAN relaxations of a search, in our DFT code, 25 runs (167 to 168 atoms): 64 to 581 s each on 8 vCPUs (AMD EPYC, Intel Xeon).", "relaxations with a learned potential, and not DFT, 2 runs (167 atoms): 5 to 7 s each on one shared H100.", "rough r²SCAN relaxations of a search, in our DFT code, 5 runs (167 to 168 atoms): 224 to 598 s each on 4 vCPUs (AMD EPYC, Intel Xeon).", "r²SCAN relaxation and single point, in our DFT code, 4 runs (167 to 168 atoms): 172 to 617 s each on 8 vCPUs (AMD EPYC, Intel Xeon).", "single points in HSE06, DD-PBE0, HISS, with the search for lower states, in our DFT code, 2 runs (167 to 168 atoms): 39 to 44 s each on one H200.", "HSE06 relaxation and single point, in our DFT code, 2 runs (167 to 168 atoms): 23 to 24 s each on one H200.", "single points in HSE06, DD-PBE0, HISS, with the search for lower states, in our DFT code, 2 runs (167 atoms): 42 to 143 s each on one H100.", "HSE06 relaxation and single point, in our DFT code, 2 runs (167 atoms): 27 to 50 s each on one H100.", "the molecule O₂ in each method, in our DFT code (2 atoms): 69 s on one H200.", "r²SCAN force constants by finite differences, in our DFT code (168 atoms): 248 s on 8 vCPUs (AMD EPYC).", "single points in r²SCAN, HSE06, DD-PBE0, HISS, with the search for lower states, in our DFT code (168 atoms): 119 s on one H200.", "single points in HSE06, with the search for lower states, in our DFT code (168 atoms): 36 s on one H200."]}